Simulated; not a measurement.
{"formula": "MoCoNi4", "space_group": "C2/m", "property": "orbital make-up of the electronic states", "method": {"name": "r²SCAN, with Löwdin's projections of the states", "program": "our DFT code", "known_error": "In our tests on 61 crystals, our DFT code and VASP agreed within 0.05 eV on a centre and 1 point on a share nine times in ten, but another choice of orbitals often changes a share by 10 to 60% of itself, and typically moves a centre by 0.1 eV, or by 0.3 for an early metal's d and 0.7 for a metal's p."}, "notes": ["Our DFT code projects the states on free atoms' orbitals, made orthogonal by Löwdin's method, and our own script averages over energy, so counts and shares are approximate.", "A shell's centre is the mean energy of the middle 80% of its filled states, over all its element's atoms, and its marks are the means around their 10% and 90% points. Its count includes its share of the bonds, so a formally empty shell has one too.", "Energies are from the Fermi level, and states are counted down to −12 eV, or −17 for Mo 4d. A shell may have gaps between its marks, so its centre is a mean and needn't be a level. Weight in a distant band can pull a mark far out, and the centre too.", "Densities of states are of both spins, and are converged to about 5%, except beside narrow peaks and in dips. Those at the Fermi level are averaged over about 0.1 eV, so beside a steep edge they take in its tail.", "The rest of the states lies in shells that aren't named, such as most elements' outer s, or in no orbital, as between the atoms. Most metals' empty p shells aren't projected on, so their neighbours' counts and shares take in part of that weight.", "The remaining notes are on the crystal's structure and ground state.", "r²SCAN puts the magnetic metals Cr, Fe and Co too low in energy beside many of their compounds, so one that has been made can seem unstable, most of all where that element is among its competing phases.", "r²SCAN can give a metal moments that are too large, or that the real one lacks, and can choose the wrong order."], "values": {"filled_shells": {"Mo 4d": {"electrons_per_atom": 5.5, "centre_eV": -3.39, "lower_mark_eV": -5.4, "upper_mark_eV": -0.7}, "Co 3d": {"electrons_per_atom": 7.7, "centre_eV": -2.96, "lower_mark_eV": -4.9, "upper_mark_eV": -0.9}, "Ni 3d": {"electrons_per_atom": 8.8, "centre_eV": -2.27, "lower_mark_eV": -4.2, "upper_mark_eV": -0.8}}, "states_at_the_fermi_level_per_eV_per_atom": 0.65, "mean_states_per_eV_per_atom_in_ranges_from_the_fermi_level": {"−1.5 to 0 eV": 1.53, "−0.3 to 0 eV": 0.69, "0 to 0.3 eV": 0.7, "0 to 1.5 eV": 0.88}, "shares_at_the_fermi_level_percent": {"Ni 3d": 53, "Co 3d": 22, "Mo 4d": 18, "the rest": 8}, "states_at_the_fermi_level_per_eV_per_atom_of_its_element": {"Mo 4d": 0.69, "Co 3d": 0.85, "Ni 3d": 0.52}}, "structure": {"cell": {"a": 4.37, "b": 7.502, "c": 4.382, "beta": 109.25}, "sites": [["Mo", "2a", 0, 0, 0], ["Co", "2d", 0, 0.5, 0.5], ["Ni", "4g", 0, 0.335, 0], ["Ni", "4h", 0, 0.1685, 0.5]], "relaxed_in": "r²SCAN", "starting_structure": "a calculated one from the Alexandria database"}, "ground_state": {"method": "r²SCAN", "program": "our DFT code", "energy_above_hull_meV_per_atom": 63, "magnetic_order": "ferromagnetic"}, "notes_on_the_results": {"notes": ["Within 1.5 eV of the Fermi level the density of states, per eV and atom and averaged over about 0.1 eV, is highest (2.23) at −1.30 eV. Within 1.5 eV of the Fermi level it is lowest (0.62) at +1.05 eV."]}, "run_times": {"this_property": ["Our DFT code, r²SCAN single point with density of states (6 atoms, 900 k-points, 5,184-point k-mesh for the density of states, spin-polarised): 45 s on 16 vCPUs (AMD EPYC)."]}}